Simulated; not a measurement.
{"formula": "Sm3DyO6", "space_group": "R-3", "property": "relaxed structure and formation energy", "method": {"name": "r²SCAN", "program": "our DFT code", "known_error": "On compounds of trivalent lanthanides with 4f in the core in our tests, it missed measured volumes by 1.5% and five formation enthalpies by 0.1 eV per atom on average. Its competing phases and elements may have used any of our builds. Put on one zero, their energies agreed within 0.13 meV per atom in nine of ten, but about one magnetic run in fifty ended in another state."}, "notes": ["A learned potential took the relaxation's first steps, and DFT finished it. No distortion of lower symmetry was looked for, except any that an order of spins or orbitals brings, so the crystal may be unstable against one.", "The hull is built from a list of measured and predicted phases of these elements, in the same method. Most of those were relaxed by a learned potential and then loosely by DFT, which in a few left the potential's cell as it was.", "A label such as Dy1 counts that element's sites, in the structure's order.", "Sm and Dy are calculated as trivalent, with their 4f electrons held in the core, so those moments and levels are left out. Their PAW files are pslibrary's, regenerated with an added f projector that was set by agreement with VASP.", "Holding 4f in the core leaves false steps in formation energy from one lanthanide to the next. In our tests against measurement, and relative to La₂O₃, the sesquioxides in plain r²SCAN are bound too weakly by 0.4 eV for each Pr, 0.25 for Nd and 0.1 for Sm, and too strongly by up to 0.1 for Tb to Er and 0.2 for Tm. Gd's and Lu's, with 4f in the valence, are 0.15 and 0.2 too weak on that scale. The steps are smaller in alloys. The energy above the hull mostly cancels these steps. A frozen 4f shell overstates the lanthanides' contraction. In our r²SCAN tests against measured cells, insulators' volumes were typically 2% too large with Pr or Nd and 1 to 2% too small with Dy to Tm, against 0.5% too large with Y, La or Lu. Sm's empty 4f level may really lie below the conduction band, and narrow the gap.", "The gap in r²SCAN is usually too narrow, unless a real 4f level lies inside it."], "structure": {"cell": {"a": 9.821, "c": 11.481}, "sites": [["Sm", "18f", 0.0388, 0.2659, 0.2092], ["Dy", "3a", 0, 0, 0], ["Dy", "3b", 0, 0, 0.5], ["O", "18f", 0.0279, 0.1862, 0.8732], ["O", "18f", 0.0271, 0.2157, 0.4043]], "relaxed_in": "r²SCAN", "before_relaxation": {"source": "a calculated one from the Alexandria database", "space_group": "R-3", "cell": {"a": 9.879, "c": 11.563}, "sites": [["Sm", "18f", 0.0388, 0.2658, 0.2095], ["Dy", "3a", 0, 0, 0], ["Dy", "3b", 0, 0, 0.5], ["O", "18f", 0.0279, 0.1862, 0.8731], ["O", "18f", 0.0276, 0.216, 0.4043]]}}, "values": {"formation_energy_eV_per_atom": -3.768, "energy_above_hull_meV_per_atom": 6, "band_gap_eV": 4.5, "gap_is_direct": true, "least_direct_gap_eV": 4.5, "density_g_per_cm3": 7.37, "volume_Å3_per_atom": 15.98, "magnetic_order_without_4f_moments": "none", "dimensions_of_bonding": 3, "is_polar": false, "nearest_neighbours_Å": {"Dy–O": 2.24, "Sm–O": 2.28}, "neighbours": {"Sm": "6 O at 2.28 to 2.42 Å", "Dy1": "6 O at 2.24 Å [DyO₆ octahedron, angles 82 to 98°]", "Dy2": "6 O at 2.28 Å [DyO₆ octahedron, angles 81 to 99°]", "O1": "1 Dy at 2.24 Å and 3 Sm (1 at 2.32, 1 at 2.36 and 1 at 2.37 Å)", "O2": "1 Dy at 2.28 Å and 3 Sm (1 at 2.28, 1 at 2.41 and 1 at 2.42 Å)"}, "shortest_distances_of_other_pairs_Å": {"Sm–Dy": 3.43, "Sm–Sm": 3.59}, "lowest_mixture_of_other_formulas": [{"formula": "Sm2O3", "space_group": "Ia-3", "share_of_atoms": 0.733, "formation_energy_eV_per_atom": -3.729, "structure_is_from": "the Materials Project"}, {"formula": "SmDy15O24", "space_group": "C2", "share_of_atoms": 0.267, "formation_energy_eV_per_atom": -3.898, "structure_is_by_analogy": true}], "energy_above_that_mixture_meV_per_atom": 6}, "notes_on_the_results": {"notes": ["Through its 6 O, Sm shares edges with 4 Sm and 2 Dy, and corners with 4 Sm (Sm–O–Sm 123 to 127°) and 2 Dy. Through its 6 O, each Dy shares edges with 6 Sm, and corners with 6 Sm.", "The formation energy is relative to rhombohedral Sm, hcp Dy (taken without spin, though weak 5d moments would lower that metal by about 20 meV per atom in r²SCAN with 4f frozen) and O₂ molecules.", "Another structure of this formula, one built by analogy with a form of DyY₃O₆, in space group C2, lies 1 meV per atom below the crystal, which counts as a tie, and has nearly the same volume.", "No moments survive from a start with parallel spins.", "The band gap is direct, at Γ."]}, "run_times": {"relaxation_and_ground_state": ["The learned potential PET-OMat, first guess at the structure, which DFT may not use (20 atoms): 12 s on 4 vCPUs (AMD EPYC).", "Our DFT code, r²SCAN single point (20 atoms, 32 k-points, spin-polarised): 24 s on 4 vCPUs (Intel Xeon).", "Our DFT code, r²SCAN single point (20 atoms, 128 k-points): 13 s on 16 vCPUs (Intel Xeon).", "Our DFT code, r²SCAN relaxation (20 atoms, 32 k-points, 5 steps): 4 s on 16 vCPUs (AMD EPYC).", "Our DFT code, r²SCAN single point with band energies (20 atoms, 32 k-points, bands at 55 k-points): 30 s on 16 vCPUs (Intel Xeon).", "Our DFT code, r²SCAN single point with band energies (20 atoms, 32 k-points, bands at 4 k-points): 22 s on 4 vCPUs (Intel Xeon).", "Together these used 16 vCPU-minutes."]}}